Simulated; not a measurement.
{"series": "Defects on Al's site in Al2O3, at a charge of −2, as scatterers of heat", "what_changes": "the guest", "about": "These values are gathered from the members' own records, and the series may have further members that aren't given here. A pair of members is compared in the methods that have both. The methods disagree on it if two put it in opposite orders, each by more than any stated margin, and it's otherwise too close to tell if one is within that margin. Signs are counted likewise. A percentage is null where the mean size is within the margin. Agreement between methods doesn't show that they're right.", "quantities": [{"quantity": "the thermal resistivity that 1e20 defects per cm³ add at 300 K, in m K/kW", "methods_and_checks": ["Each value is from VASP's force constants in that method, our T-matrix for one defect, and phono3py's Boltzmann equation, with our own sum over the three lowest branches. HSE06 and PBEsol take part of their force constants from r²SCAN, so the three aren't independent. Scattering by free carriers is left out, and for dopants that give them the measured added resistivity is typically four times r²SCAN's. For other impurities r²SCAN's is typically off by a factor of 1.6, either way. Both missed our pass mark of 1.5. Defects nearly always lower the conductivity, so the tally of signs says little here."], "members": [{"member": "Li", "r²SCAN": 3.07, "HSE06": 3.14, "PBEsol": 3.25}, {"member": "Na", "r²SCAN": 4.14, "HSE06": 4.25, "PBEsol": 4.48}, {"member": "P", "note": "It's rough in HSE06, for a reason that its own record gives. In r²SCAN the guest has moved 0.8 Å off the site of the Al that it replaces, so it isn't a plain substitution.", "r²SCAN": 12.0, "HSE06": 13.5, "PBEsol": 11.9}, {"member": "K", "note": "In r²SCAN the guest has moved 0.5 Å off the site of the Al that it replaces, so it isn't a plain substitution.", "r²SCAN": 8.68, "HSE06": 8.72, "PBEsol": 8.98}, {"member": "Cu", "note": "In r²SCAN the guest has moved 0.5 Å off the site of the Al that it replaces, so it isn't a plain substitution.", "r²SCAN": 10.1, "HSE06": 10.0, "PBEsol": 10.7}, {"member": "Ga", "note": "In r²SCAN the guest has moved 0.5 Å off the site of the Al that it replaces, so it isn't a plain substitution.", "r²SCAN": 12.2, "HSE06": 12.3, "PBEsol": 12.7}, {"member": "As", "note": "In r²SCAN the guest has moved 0.8 Å off the site of the Al that it replaces, so it isn't a plain substitution.", "r²SCAN": 13.7, "HSE06": 14.6, "PBEsol": 15.4}, {"member": "Ag", "note": "In r²SCAN the guest has moved 0.5 Å off the site of the Al that it replaces, so it isn't a plain substitution.", "r²SCAN": 13.0, "HSE06": 13.1, "PBEsol": 13.5}, {"member": "In", "note": "In r²SCAN the guest has moved 0.6 Å off the site of the Al that it replaces, so it isn't a plain substitution.", "r²SCAN": 14.4, "HSE06": 14.6, "PBEsol": 14.8}, {"member": "Sb", "note": "In r²SCAN the guest has moved 0.8 Å off the site of the Al that it replaces, so it isn't a plain substitution.", "r²SCAN": 16.8, "HSE06": 17.4, "PBEsol": 17.1}, {"member": "Au", "note": "In r²SCAN the guest has moved 0.7 Å off the site of the Al that it replaces, so it isn't a plain substitution.", "r²SCAN": 14.2, "HSE06": 14.6, "PBEsol": 14.8}], "agreement": {"all methods": {"on_each_member's_sign": {"agree": 11, "disagree": 0}, "on_each_pair's_order": {"agree": 50, "disagree": 4, "too_close_to_tell": 1}}, "HSE06 against r²SCAN": {"on_each_member's_sign": {"agree": 11, "disagree": 0}, "on_each_pair's_order": {"agree": 50, "disagree": 2, "too_close_to_tell": 3}, "mean_difference": 0.356, "mean_absolute_difference_as_percent_of_the_mean_size": 3.4, "mean_absolute_difference_in_changes_between_members_as_percent_of_their_mean_size": 10.2}, "PBEsol against r²SCAN": {"on_each_member's_sign": {"agree": 11, "disagree": 0}, "on_each_pair's_order": {"agree": 52, "disagree": 2, "too_close_to_tell": 1}, "mean_difference": 0.484, "mean_absolute_difference_as_percent_of_the_mean_size": 4.5, "mean_absolute_difference_in_changes_between_members_as_percent_of_their_mean_size": 9.0}}}, {"quantity": "the fall in the conductivity, as a mean over directions, at 300 K with 1e20 defects per cm³, in per cent", "methods_and_checks": ["Each value is from VASP's force constants in that method, our T-matrix for one defect, and phono3py's Boltzmann equation, with our own sum over the three lowest branches. HSE06 and PBEsol take part of their force constants from r²SCAN, so the three aren't independent. Scattering by free carriers is left out, and for dopants that give them the measured added resistivity is typically four times r²SCAN's. For other impurities r²SCAN's is typically off by a factor of 1.6, either way. Both missed our pass mark of 1.5. Defects nearly always lower the conductivity, so the tally of signs says little here."], "members": [{"member": "Li", "r²SCAN": 10.7, "HSE06": 10.3, "PBEsol": 10.4}, {"member": "Na", "r²SCAN": 13.8, "HSE06": 13.5, "PBEsol": 13.8}, {"member": "P", "note": "It's rough in HSE06, for a reason that its own record gives. In r²SCAN the guest has moved 0.8 Å off the site of the Al that it replaces, so it isn't a plain substitution.", "r²SCAN": 31.9, "HSE06": 33.1, "PBEsol": 30.0}, {"member": "K", "note": "In r²SCAN the guest has moved 0.5 Å off the site of the Al that it replaces, so it isn't a plain substitution.", "r²SCAN": 25.2, "HSE06": 24.2, "PBEsol": 24.4}, {"member": "Cu", "note": "In r²SCAN the guest has moved 0.5 Å off the site of the Al that it replaces, so it isn't a plain substitution.", "r²SCAN": 28.1, "HSE06": 26.8, "PBEsol": 27.8}, {"member": "Ga", "note": "In r²SCAN the guest has moved 0.5 Å off the site of the Al that it replaces, so it isn't a plain substitution.", "r²SCAN": 32.2, "HSE06": 31.1, "PBEsol": 31.2}, {"member": "As", "note": "In r²SCAN the guest has moved 0.8 Å off the site of the Al that it replaces, so it isn't a plain substitution.", "r²SCAN": 34.8, "HSE06": 34.9, "PBEsol": 35.6}, {"member": "Ag", "note": "In r²SCAN the guest has moved 0.5 Å off the site of the Al that it replaces, so it isn't a plain substitution.", "r²SCAN": 33.5, "HSE06": 32.5, "PBEsol": 32.7}, {"member": "In", "note": "In r²SCAN the guest has moved 0.6 Å off the site of the Al that it replaces, so it isn't a plain substitution.", "r²SCAN": 35.8, "HSE06": 34.9, "PBEsol": 34.7}, {"member": "Sb", "note": "In r²SCAN the guest has moved 0.8 Å off the site of the Al that it replaces, so it isn't a plain substitution.", "r²SCAN": 39.5, "HSE06": 39.0, "PBEsol": 38.1}, {"member": "Au", "note": "In r²SCAN the guest has moved 0.7 Å off the site of the Al that it replaces, so it isn't a plain substitution.", "r²SCAN": 35.6, "HSE06": 34.9, "PBEsol": 34.7}], "agreement": {"margin": 1.0, "all methods": {"on_each_member's_sign": {"agree": 11, "disagree": 0}, "on_each_pair's_order": {"agree": 50, "disagree": 1, "too_close_to_tell": 4}}, "HSE06 against r²SCAN": {"on_each_member's_sign": {"agree": 11, "disagree": 0}, "on_each_pair's_order": {"agree": 50, "disagree": 0, "too_close_to_tell": 5}, "mean_difference": -0.536, "mean_absolute_difference_as_percent_of_the_mean_size": 2.6, "mean_absolute_difference_in_changes_between_members_as_percent_of_their_mean_size": 7.5}, "PBEsol against r²SCAN": {"on_each_member's_sign": {"agree": 11, "disagree": 0}, "on_each_pair's_order": {"agree": 51, "disagree": 0, "too_close_to_tell": 4}, "mean_difference": -0.7, "mean_absolute_difference_as_percent_of_the_mean_size": 2.9, "mean_absolute_difference_in_changes_between_members_as_percent_of_their_mean_size": 8.3}}}, {"quantity": "the guest's mean stiffness against being moved alone, as a change in per cent from that of the atom that it replaces", "methods_and_checks": ["Each value is from VASP's force constants in that method, our T-matrix for one defect, and phono3py's Boltzmann equation, with our own sum over the three lowest branches. HSE06 and PBEsol take part of their force constants from r²SCAN, so the three aren't independent. Scattering by free carriers is left out, and for dopants that give them the measured added resistivity is typically four times r²SCAN's. For other impurities r²SCAN's is typically off by a factor of 1.6, either way. Both missed our pass mark of 1.5."], "members": [{"member": "Li", "r²SCAN": -72.0, "HSE06": -73.0, "PBEsol": -73.0}, {"member": "Na", "r²SCAN": -38.0, "HSE06": -40.0, "PBEsol": -41.0}, {"member": "P", "note": "It's rough in HSE06, for a reason that its own record gives. In r²SCAN the guest has moved 0.8 Å off the site of the Al that it replaces, so it isn't a plain substitution.", "r²SCAN": -29.0, "HSE06": -28.0, "PBEsol": -30.0}, {"member": "K", "note": "In r²SCAN the guest has moved 0.5 Å off the site of the Al that it replaces, so it isn't a plain substitution.", "r²SCAN": -18.0, "HSE06": -19.0, "PBEsol": -20.0}, {"member": "Cu", "note": "In r²SCAN the guest has moved 0.5 Å off the site of the Al that it replaces, so it isn't a plain substitution.", "r²SCAN": -57.0, "HSE06": -56.0, "PBEsol": -57.0}, {"member": "Ga", "note": "In r²SCAN the guest has moved 0.5 Å off the site of the Al that it replaces, so it isn't a plain substitution.", "r²SCAN": -56.0, "HSE06": -55.0, "PBEsol": -55.0}, {"member": "As", "note": "In r²SCAN the guest has moved 0.8 Å off the site of the Al that it replaces, so it isn't a plain substitution.", "r²SCAN": -12.0, "HSE06": -11.0, "PBEsol": -12.0}, {"member": "Ag", "note": "In r²SCAN the guest has moved 0.5 Å off the site of the Al that it replaces, so it isn't a plain substitution.", "r²SCAN": -34.0, "HSE06": -33.0, "PBEsol": -35.0}, {"member": "In", "note": "In r²SCAN the guest has moved 0.6 Å off the site of the Al that it replaces, so it isn't a plain substitution.", "r²SCAN": -30.0, "HSE06": -31.0, "PBEsol": -31.0}, {"member": "Sb", "note": "In r²SCAN the guest has moved 0.8 Å off the site of the Al that it replaces, so it isn't a plain substitution.", "r²SCAN": 10.0, "HSE06": 11.0, "PBEsol": 7.0}, {"member": "Au", "note": "In r²SCAN the guest has moved 0.7 Å off the site of the Al that it replaces, so it isn't a plain substitution.", "r²SCAN": -39.0, "HSE06": -36.0, "PBEsol": -39.0}], "agreement": {"margin": 2.0, "all methods": {"on_each_member's_sign": {"agree": 11, "disagree": 0}, "on_each_pair's_order": {"agree": 51, "disagree": 0, "too_close_to_tell": 4}}, "HSE06 against r²SCAN": {"on_each_member's_sign": {"agree": 11, "disagree": 0}, "on_each_pair's_order": {"agree": 51, "disagree": 0, "too_close_to_tell": 4}, "mean_difference": 0.364, "mean_absolute_difference_as_percent_of_the_mean_size": 3.5, "mean_absolute_difference_in_changes_between_members_as_percent_of_their_mean_size": 5.9}, "PBEsol against r²SCAN": {"on_each_member's_sign": {"agree": 11, "disagree": 0}, "on_each_pair's_order": {"agree": 52, "disagree": 0, "too_close_to_tell": 3}, "mean_difference": -1.0, "mean_absolute_difference_as_percent_of_the_mean_size": 3.3, "mean_absolute_difference_in_changes_between_members_as_percent_of_their_mean_size": 5.5}}}]}